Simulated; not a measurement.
{"formula": "Zr2Ta3Fe", "space_group": "R-3m", "property": "orbital make-up of the electronic states", "method": {"name": "r²SCAN, with Löwdin's projections of the states", "program": "our DFT code", "known_error": "In our tests on 61 crystals, our DFT code and VASP agreed within 0.05 eV on a centre and 1 point on a share nine times in ten, but another choice of orbitals often changes a share by 10 to 60% of itself, and typically moves a centre by 0.1 eV, or by 0.3 for an early metal's d and 0.7 for a metal's p."}, "notes": ["Our DFT code projects the states on free atoms' orbitals, made orthogonal by Löwdin's method, and our own script averages over energy, so counts and shares are approximate.", "A shell's centre is the mean energy of the middle 80% of its filled states, over all its element's atoms, and its marks are the means around their 10% and 90% points. Its count includes its share of the bonds, so a formally empty shell has one too.", "Energies are from the Fermi level, and states are counted down to −12 eV, or −17 for Zr 4d and Ta 5d. A shell may have gaps between its marks, so its centre is a mean and needn't be a level. Weight in a distant band can pull a mark far out, and the centre too.", "Densities of states are of both spins, and are converged to about 5%, except beside narrow peaks and in dips. Those at the Fermi level are averaged over about 0.1 eV, so beside a steep edge they take in its tail.", "The rest of the states lies in shells that aren't named, such as most elements' outer s, or in no orbital, as between the atoms. Most metals' empty p shells aren't projected on, so their neighbours' counts and shares take in part of that weight.", "These states are calculated without spin–orbit coupling, which would split Ta 5d.", "The remaining notes are on the crystal's structure and ground state.", "r²SCAN puts the magnetic metals Cr, Fe and Co too low in energy beside many of their compounds, so one that has been made can seem unstable, most of all where that element is among its competing phases.", "r²SCAN can give a metal moments that are too large, or that the real one lacks, and can choose the wrong order."], "structure": {"cell": {"a": 5.593, "c": 12.45}, "sites": [["Zr", "6c", 0, 0, 0.3754], ["Ta", "9d", 0.5, 0, 0.5], ["Fe", "3a", 0, 0, 0]], "relaxed_in": "r²SCAN", "starting_structure": "a guess, made by putting other elements into another crystal's structure, and relaxing or resizing it with learned potentials"}, "values": {"filled_shells": {"Zr 4d": {"electrons_per_atom": 3.0, "centre_eV": -1.43, "lower_mark_eV": -3.5, "upper_mark_eV": -0.3}, "Ta 5d": {"electrons_per_atom": 4.1, "centre_eV": -1.76, "lower_mark_eV": -3.5, "upper_mark_eV": -0.4}, "Fe 3d": {"electrons_per_atom": 6.8, "centre_eV": -1.97, "lower_mark_eV": -3.3, "upper_mark_eV": -0.9}}, "states_at_the_fermi_level_per_eV_per_atom": 0.74, "mean_states_per_eV_per_atom_in_ranges_from_the_fermi_level": {"−1.5 to 0 eV": 1.47, "−0.3 to 0 eV": 1.07, "0 to 0.3 eV": 0.52, "0 to 1.5 eV": 0.82}, "shares_at_the_fermi_level_percent": {"Ta 5d": 53, "Zr 4d": 25, "Fe 3d": 5, "the rest": 17}, "states_at_the_fermi_level_per_eV_per_atom_of_its_element": {"Zr 4d": 0.54, "Ta 5d": 0.79, "Fe 3d": 0.24}}, "ground_state": {"method": "r²SCAN", "program": "our DFT code", "energy_above_hull_meV_per_atom": 18, "magnetic_order": "antiferromagnetic"}, "notes_on_the_results": {"notes": ["Within 1.5 eV of the Fermi level the density of states, per eV and atom and averaged over about 0.1 eV, is highest (1.76) at −0.70 eV. It stays above half of that from −2.18 to −0.08 eV, which reaches beyond those 1.5 eV. Within 1.5 eV of the Fermi level it is lowest (0.48) at +0.20 eV."]}, "run_times": {"this_property": ["Our DFT code, r²SCAN single point with density of states (12 atoms, 8×8×8 k-mesh, 14×14×14 k-mesh for the density of states, spin-polarised): 2.6 min on 16 vCPUs (Intel Xeon)."]}}